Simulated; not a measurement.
{"formula": "LiBr", "space_group": "Fm-3m", "property": "relaxed structure and ground state", "method": {"name": "r²SCAN0", "program": "dft", "in_general": "The crystal is relaxed with density functional theory in a plane-wave PAW code, using r²SCAN0, a hybrid of r²SCAN with a quarter of exact exchange, with spin. DFT starts from a learned potential's guess (PET-MAD or PET-OMat) where that lies near the starting structure, and from the starting structure too where the guess goes far. A few collinear magnetic orders are tried wherever a moment survives, and the relaxation keeps the starting symmetry unless such an order lowers it. All this is at 0 K, for perfectly ordered crystals, without zero-point energy, spin–orbit coupling, a Hubbard U or long-range dispersion forces. Here r²SCAN relaxes each crystal first and searches its magnetic orders. r²SCAN0 then relaxes it again on a coarser k-mesh, and its energy is corrected to the usual mesh by the change that r²SCAN shows between the two. In HSE06, where we tested it, that leaves an error of about 2 meV per atom in an insulator, and up to 20 in a metal. Where both functionals give a crystal no moments and a gap of over 0.15 eV, and r²SCAN shows that the coarser mesh displaces its structure, that is corrected in the same way."}, "values": {"volume_Å3_per_atom": 20.41, "density_g_per_cm3": 3.53, "formation_energy_eV_per_atom": -1.811, "band_gap_eV": 7.47, "least_direct_gap_eV": 7.47, "magnetic_order": "none"}, "structure": {"cell": {"a": 5.465}, "sites": [["Li", "4a", 0, 0, 0], ["Br", "4b", 0.5, 0.5, 0.5]], "relaxed_in": "r²SCAN0", "starting_structure": "a measured one from the Crystallography Open Database", "before_relaxation": {"space_group": "Fm-3m", "cell": {"a": 5.501}, "sites": [["Li", "4a", 0, 0, 0], ["Br", "4b", 0.5, 0.5, 0.5]]}}, "measured": ["Measured at an unlisted temperature: a = 5.501 Å (Wyckoff, Crystal Structures, volume 1, 1963; COD 9008664). The relaxed volume is 1.9% smaller."], "notes_on_the_results": {"notes": ["Relaxed LiBr: space group Fm-3m, 2 atoms in the primitive cell, 20.41 Å³ per atom, 3.53 g/cm³", "Neighbours: Li has 6 Br at 2.73 Å [LiBr₆ octahedron]. Br has 6 Li at 2.73 Å. The shortest Li–Li distance is 3.86 Å.", "Formation energy: −1.811 eV per atom, from bcc Li (space group Im-3m) and solid Br₂ (space group Cmce).", "Magnetism: no moments.", "r²SCAN had relaxed the crystal to 20.58 Å³ per atom.", "Band gap (r²SCAN0): 7.47 eV, direct, at Γ. The valence bands are as high at a point near k = (0.13, 0.13, 0), to within 0.01 eV. On this structure r²SCAN's gap is 5.91 eV, and direct. Here k is in the reciprocal axes of the conventional cell."]}, "run_times": {"this_calculation": ["r²SCAN single point, 4 runs (2 atoms): from 1 s (6×6×6 k-mesh, spin-polarised) to 1 s (4×4×4 k-mesh) on 4 vCPUs (Intel Xeon), summing to 4 s.", "r²SCAN relaxation (2 atoms, 6×6×6 k-mesh, 3 steps): 2 s on 4 vCPUs (Intel Xeon 6975P-C).", "r²SCAN0 relaxation (2 atoms, 4×4×4 k-mesh, 3 steps): 4 s on 16 vCPUs (Intel Xeon).", "r²SCAN single point with band energies, 2 runs (2 atoms, 6×6×6 k-mesh): 1 s (bands at 69 k-points) and 1 s (bands at 9 k-points) on 4 vCPUs (Intel Xeon).", "r²SCAN0 single point with band energies (2 atoms, 5×5×5 k-mesh, bands at 2 k-points): 3 s on 16 vCPUs (Intel Xeon).", "Together these used 2.4 vCPU-minutes."]}}